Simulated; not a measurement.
{"formula": "La2O2Se", "space_group": "P-3m1", "property": "point defect", "of": {"defect": "O on Se's site"}, "method": {"name": "r²SCAN supercell at one k-point, searched from several starting structures in PBEsol, corrected for its size, and set against HSE06's band edges", "program": "VASP 6.6.1, with our DFT code for the band edges and the permittivity, and pydefect 0.10.1 for the correction", "known_error": "This sort of defect wasn't checked systematically, but donors' levels deeper than 0.1 eV were 0.4 eV from measured ones on average, and anion vacancies' 0.6 eV; formation energies were 0.5 eV off for Schottky and Frenkel pairs, nearly all in halides, and a like calculation of neutral oxygen vacancies was 0.8 eV off."}, "notes": ["Charges from +2 to −2 were calculated, in a supercell of 50 atoms whose images lie 10.1 Å apart. There, at one mean-value k-point, away from Γ, VASP relaxed 18 defect structures with PBEsol, and then, with r²SCAN, the best at each charge that the defect held. A relaxation stops, often at its first step in the second functional, once it is predicted to gain under 4 meV more in the first or 8 meV in the second, and that gain is counted. One that runs out of steps may have up to 50 meV left. The size correction (after Kumagai and Oba) uses a static permittivity of 15.7 to 16.2 by axis.", "O₂ is taken as no richer than at 1000 K and 1 bar, and all else is at 0 K.", "An electron that might trap itself beside it wasn't sought. Only the nearest neighbours are listed, so longer bonds may be left out. HSE06 often makes so wide a gap too narrow, by a few tenths of an eV or, in the widest, by over 2 eV, so levels may lie further from one edge or both than is given, and one just inside the true gap may be missed. The edges' error also passes into the formation energies of charged states, and of those with a shallow or localised carrier.", "The remaining notes are on the crystal's structure and ground state.", "The gap in r²SCAN is typically 20 to 30% too narrow, by our tests."], "caution": "Some of these results are doubtful; see the notes after them.", "values": {"host_band_gap_eV": 3.38, "stable_charges": [0], "further_charges_may_be_stable": true, "transition_levels": [], "formation_energy_with_fermi_level_at_valence_band_top_eV": {"0": 0.72}, "formation_energy_with_fermi_level_in_mid_gap_eV": 0.72, "opposite_growth": {"chemical_potentials_from_elements_at_0_K_eV": {"O": -5.36, "Se": -2.76}, "in_equilibrium_with": ["solid La₂OSe₂ from the Materials Project"], "adds_to_formation_energy_eV": 1.16}}, "structure": {"cell": {"a": 4.093, "c": 7.172}, "sites": [["La", "2d", "1/3", "2/3", 0.2885], ["O", "2d", "1/3", "2/3", 0.6236], ["Se", "1a", 0, 0, 0]], "relaxed_in": "r²SCAN", "starting_structure": "a measured one from the Crystallography Open Database"}, "ground_state": {"method": "r²SCAN", "program": "our DFT code", "energy_above_hull_meV_per_atom": 0, "magnetic_order": "none"}, "notes_on_the_results": {"notes": ["Aligned by the mean electrostatic potential, HSE06's valence-band top lies 0.31 eV below r²SCAN's, and its conduction-band bottom 0.30 eV above r²SCAN's, whose gap is 2.77 eV with the supercell's settings. Unless it is said below, a deep level stays put while those edges move, so its depth changes by that edge's shift.", "At a charge of 0, it has 3 La at 2.37 Å and 3 O at 2.95 to 2.97 Å, where Se had 6 La at 3.14 Å and 6 O at 3.59 Å (of which 3 La are now 4.03 Å away and 3 O are now 4.38 to 4.42 Å away), and lies 1.1 Å off the site. At a charge of −1, with one unpaired electron and 64% of the atoms' spin on five La, it has 3 La at 2.36 to 2.38 Å and 3 O at 2.92 to 2.97 Å, where Se had 6 La at 3.14 Å and 6 O at 3.59 Å (of which 3 La are now 4.05 to 4.11 Å away and 3 O are now 4.40 to 4.45 Å away), and lies 1.1 Å off the site.", "At a charge of −1 the defect can capture a hole from the valence-band top, which frees 3.16 eV. Its luminescence isn't settled, since its level (0/−1) turns on whether one of its orbitals moves with a band edge, which is in doubt, so these numbers are only for information. The atoms then move, by 2.2 amu^½ Å in mass-weighted distance, and give 0.64 eV to phonons, so the emission peaks at 2.52 eV. Of that relaxation, 0.17 eV is the correction for the cell's size, mostly for the ions' polarisation beyond it. The motion and its forces are only those within the cell. By the forces that set off that motion, the phonons' mean energy is 45 meV, and so the Huang–Rhys factor is 14. That makes the band 0.40 eV wide at half its height in the cold, and 0.48 eV at 300 K. The two states' parabolas cross 2.5 eV up, which is the classical barrier to capture without light. Any error in HSE06's gap passes into these energies.", "Much of the conduction-band bottom lies on La, whose 4f levels r²SCAN misplaces, so the defect's levels are less sure than usual.", "The energy at a charge of −1 turns on whether one of its orbitals shifts with a band edge from r²SCAN to HSE06, so neither that nor its levels are settled. Whether a charge more negative than 0 is stable isn't known, since that turns on an energy that this method can't give.", "These numbers aren't settled, and are only for information. With the Fermi level at the valence-band top, the formation energy came out at 3.88 eV at a charge of −1. Counted from the valence-band top, the runs put the level (0/−1) at 3.16 eV.", "With the Fermi level at the valence-band top, the formation energy is 2.98 eV at a charge of +2. By these runs that charge is never stable, and in a larger cell the defect may not keep it."]}, "run_times": {"this_property": ["Our DFT code, r²SCAN single point (5 atoms, 144 k-points): 4 s on 4 vCPUs (Intel Xeon 6975P-C).", "Our DFT code, HSE06 single point (5 atoms, 144 k-points): 18 s on 16 vCPUs (AMD EPYC).", "Our DFT code, r²SCAN single point with band energies (5 atoms, 196 k-points, bands at 4 k-points): 6 s on 4 vCPUs (Intel Xeon Platinum 8375C).", "Our DFT code, r²SCAN DFPT Γ-point phonons, permittivity and Born charges with their ground state (5 atoms, 196 k-points, further k-points of its own for the field's response): 12 s on 16 vCPUs (AMD EPYC).", "pydefect, finite-size charge corrections, 21 runs: 2 to 4 s each on 4 vCPUs, summing to 54 s.", "Its runs, timed or not, include those on the perfect crystal, and any on an element, but not those behind its hull of competing phases."]}}